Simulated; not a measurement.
{"formula": "WB2", "space_group": "P6_3/mmc", "property": "surface energy and work function", "of": {"face": "(0 0 0 1)", "terminations": ["W, with B at 1.57 Å beneath it as cut", "2 B, with W at 1.60 Å beneath it as cut"]}, "method": {"name": "r²SCAN on a slab", "program": "dft", "known_error": "In our r²SCAN tests, work functions were 0.2 eV too low on average and up to 0.7 (37 faces of 16 crystals), and five elements' mean surface energies within 21% of measurement; compounds' are untested."}, "notes": ["The surface stress is rough: in our test on one face of a metal, it went from 0.8 to 1.9 N/m with the mesh and the thickness.", "The cut breaks 76.4 W–B (2.36 Å) and 12.7 W–W (3.19 Å) bonds per nm², for the two new faces together.", "The slab's two sides differ, so its energy and stress are their means, and any pair of numbers is in the order of the terminations.", "The slab is bare and stoichiometric. A learned potential (PET-OMat) chose its cut and starting positions, from which r²SCAN relaxed it, with its middle held. A reconstruction may have been missed, and no other thickness was tried.", "The values leave out spin–orbit coupling.", "The remaining notes are on the crystal's structure and ground state.", "A real form can lie above another if it is made at high pressure or temperature. DFT can also misrank two forms, as r²SCAN puts rutile above anatase, and hcp Co above bcc."], "values": {"mean_surface_energy_J_per_m2": 2.95, "work_function_eV": [4.82, 6.37], "mean_tensile_surface_stress_averaged_over_directions_N_per_m": 8.5, "outer_atoms_move_out_from_slab_middle_A": [{"W": -0.04}, {"B": 0.0}]}, "structure": {"cell": {"a": 3.012, "c": 13.95}, "sites": [["W", "4f", "1/3", "2/3", 0.6355], ["B", "2b", 0, 0, 0.25], ["B", "2c", "1/3", "2/3", 0.25], ["B", "4f", "1/3", "2/3", 0.0233]], "relaxed_in": "r²SCAN", "starting_structure": "a measured one from the Crystallography Open Database", "slab": {"atoms": 12, "thickness_A": 13.9, "surface_cell": {"a": 3.01, "b": 3.01, "gamma": 120.0}}}, "ground_state": {"method": "r²SCAN", "program": "dft", "energy_above_hull_meV_per_atom": 34, "magnetic_order": "none"}, "notes_on_the_results": {"notes": ["The remaining notes are on the crystal's structure and ground state.", "The crystal lies 34 meV per atom above another structure of this formula, one from our own calculations in space group P6_3/mmc too but with its atoms arranged differently."]}, "run_times": {"this_property": ["The learned potential PET-OMat, screening and relaxations of candidate slabs, 4 runs: from 29 s (at most 112 atoms, 1 face) to 3.6 min (at most 112 atoms, 13 faces) on 16 vCPUs (AMD EPYC), summing to 6.2 min.", "r²SCAN relaxation in a fixed cell, 4 runs (cell with vacuum): from 9 s (12 atoms, 144 k-points, 4 steps) to 11 min (96 atoms, 18 k-points, 7 steps) on 16 vCPUs (AMD EPYC), summing to 18 min.", "r²SCAN single point, 4 runs: from 57 s (24 atoms, 900 k-points) to 3.9 min (96 atoms, 36 k-points, cell with vacuum) on 16 vCPUs, summing to 7.3 min.", "r²SCAN single point, 4 runs (12 atoms): from 9 s (1,620 k-points) to 85 s (1,944 k-points) on 4 vCPUs (AMD EPYC), summing to 2.6 min.", "Together these used 8.4 vCPU-hours.", "These runs were for 4 cuts of its faces together."]}}